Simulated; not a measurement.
{"formula": "HgO", "space_group": "Pnma", "property": "relaxed structure and formation energy", "method": {"name": "r²SCAN+rVV10", "program": "dft", "known_error": "On crystals of molecules or chains in our tests, it missed measured formation enthalpies by 0.07 eV per atom and volumes by 3% on average."}, "notes": ["A learned potential took the relaxation's first steps, and DFT finished it. No distortion of lower symmetry was looked for, except any that an order of spins or orbitals brings, so the crystal may be unstable against one.", "The values with spin–orbit coupling rest on a further run, with no atom moved. All the others leave it out.", "The hull is built from a list of measured and predicted phases of these elements, in the same method. Most of those were relaxed by a learned potential and then loosely by DFT, which in a few left the potential's cell as it was.", "The formation energy is relative to solid Hg and O₂ molecules.", "The gap in r²SCAN+rVV10 is typically 20 to 30% too narrow, by our tests."], "structure": {"cell": {"a": 6.642, "b": 5.483, "c": 3.519}, "sites": [["Hg", "4c", 0.1143, 0.25, 0.2491], ["O", "4c", 0.3634, 0.25, 0.5858]], "relaxed_in": "r²SCAN+rVV10", "before_relaxation": {"source": "a measured one from the Crystallography Open Database", "space_group": "Pnma", "cell": {"a": 6.613, "b": 5.521, "c": 3.522}, "sites": [["Hg", "4c", 0.1136, 0.25, 0.2456], ["O", "4c", 0.3592, 0.25, 0.5955]]}}, "values": {"formation_energy_eV_per_atom": -0.448, "energy_above_hull_meV_per_atom": 0, "cohesive_energy_eV_per_atom": 2.24, "band_gap_eV": 1.5, "gap_is_direct": false, "least_direct_gap_eV": 1.87, "density_g_per_cm3": 11.23, "volume_Å3_per_atom": 16.02, "magnetic_order": "none", "formation_energy_with_spin_orbit_eV_per_atom": -0.448, "band_gap_with_spin_orbit_eV": 1.47, "least_direct_gap_with_spin_orbit_eV": 1.86, "dimensions_of_bonding": 1, "is_polar": false, "nearest_neighbours_Å": {"Hg–O": 2.03}, "neighbours": {"Hg": "6 O (2 at 2.03 to 2.04 and 4 at 2.81 to 2.87 Å, the nearest two 180° apart)", "O": "6 Hg (2 at 2.03 to 2.04 and 4 at 2.81 to 2.87 Å, the nearest two 109° apart)"}, "shortest_distances_of_other_pairs_Å": {"Hg–Hg": 3.32}, "lowest_mixture_of_other_formulas": [{"formula": "O2", "space_group": "P4_2/mnm", "share_of_atoms": 0.5, "formation_energy_eV_per_atom": -0.069, "structure_is_from": "the Materials Project"}, {"formula": "Hg", "share_of_atoms": 0.5}], "energy_above_that_mixture_meV_per_atom": -414}, "measured": ["Measured at an unlisted temperature: a = 6.613 Å, b = 5.521 Å and c = 3.522 Å (Acta Chemica Scandinavica, 1964; COD 9012530). The relaxed volume is 0.3% smaller. In the measured cell, the relaxed fractional coordinates put every atom within 0.05 Å of its measured place.", "The measured enthalpy of formation is −0.47 eV per atom, at room temperature, taken here to be of the form with space group Pnma (quoted by Friedrich et al., arXiv:1811.08952, 2018). Measured enthalpies take mercury as liquid, and the calculation as solid.", "The measured band gap is 2.2 eV, at an unstated temperature, taken here to be of the form with space group Pnma (quoted by Wikipedia).", "The measured bulk modulus is 44 GPa (quoted by Biering et al., The Journal of Physical Chemistry A, 2009).", "The measured heat capacity is 22.05 J/(K·mol of atoms), at 298 K (quoted by the CRC Handbook of Chemistry and Physics, 2000).", "The measured standard entropy is 35.15 J/(K·mol of atoms), at 298 K (quoted by the CRC Handbook of Chemistry and Physics, 2000).", "A measured enthalpy of formation is usually for about 298 K, and from the elements in their standard states. It includes zero-point motion and the heat that the compound and its elements take up from 0 K, which a calculated formation energy leaves out.", "A measured gap includes the effects of vibrations and of spin–orbit coupling, which usually narrow it, and an optical one is lower again by the exciton's binding. Where the gap is indirect, a value that isn't said to be direct or indirect may be the lowest direct gap.", "Measured: band gap 1.9 eV (montroydite).", "Measured: band gap 2.2 eV.", "Measured: band gap 2.21 eV (300 K).", "Measured: cohesive energy 400 kJ/mol (heats of formation).", "Measured: cohesive energy 401.32 kJ/mol (enthalpy of atomisation at 298.15 K).", "Measured: cohesive energy 401.32 kJ/mol (enthalpy of atomisation at 298 K).", "Measured: density 11.1 g/cm³ (red, orthorhombic, 298 K).", "Measured: density 11.1 g/cm³ (montroydite).", "Measured: formation enthalpy -90.8 kJ/mol (red, 298.15 K).", "Measured: formation enthalpy -90.83 kJ/mol (montroydite (red, orthorhombic), 298.15 K).", "Measured: formation enthalpy -90.79 kJ/mol (298 K).", "Measured: volume 16.07 Å³/atom (diffraction)."], "notes_on_the_results": {"notes": ["The strongest bonds, judged by their lengths, form chains, and the shortest contact between those is Hg–O at 2.81 Å.", "Another structure of this formula, one from the Materials Project in space group P3_221, lies 4 meV per atom above the crystal, which counts as a tie, and has nearly the same volume.", "The relaxed crystal is itself among the listed phases, one from the Materials Project, and the Materials Project or the COD lists a sample in its space group.", "No moments survive from a start with parallel spins.", "The band gap is indirect, from a point near k = (0, 0.5, 0.19) to a point near k = (0, 0, 0.1). The least direct gap lies at a point near k = (0, 0.34, 0.09). Here k is in the reciprocal axes of the conventional cell."]}, "run_times": {"relaxation_and_ground_state": ["r²SCAN+rVV10 single point, 2 runs (8 atoms): 6 s (54 k-points) and 13 s (72 k-points, spin-polarised) on 4 vCPUs (AMD EPYC).", "r²SCAN+rVV10 relaxation (8 atoms, 72 k-points, 10 steps): 37 s on 4 vCPUs (AMD EPYC).", "r²SCAN+rVV10 relaxation (8 atoms, 280 k-points, 2 steps): 5 s on 16 vCPUs (AMD EPYC).", "r²SCAN+rVV10 single point with band energies, 4 runs (8 atoms, 80 k-points): from 5 s (bands at 17 k-points) to 10 s (bands at 115 k-points) on 4 vCPUs (AMD EPYC), summing to 30 s.", "r²SCAN+rVV10+SOC single point with band energies (8 atoms, 54 k-points, bands at 17 k-points): 10 s on 16 vCPUs (AMD EPYC).", "Together these used 9.7 vCPU-minutes."]}}